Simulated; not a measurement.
{"formula": "C10H5IO3", "space_group": "P-1", "property": "Bader charges", "method": {"name": "r²SCAN+rVV10, with Bader's analysis of the density", "program": "our DFT code", "known_error": "In our tests on over 100 crystals, our DFT code's and VASP's mean charges of an element differed by 0.01 e in the median, and by about 0.3 e at most, in perchlorates, where our DFT code's match a calculation with all the electrons."}, "notes": ["Sites are numbered by element in the order of the structure's list, and are given only where an element's atoms differ by 0.05 e or more.", "A Bader charge is not an oxidation state: in a salt it's usually smaller, and in an alloy it also counts how the atoms share the space.", "Our own script averages the atoms' charges, and gives any maximum of the density on a bond between two like atoms of a non-metal or metalloid to those atoms.", "The values leave out spin–orbit coupling.", "The remaining notes are on the crystal's structure and ground state.", "In a crystal of molecules, the gap in r²SCAN+rVV10 was typically 35 to 45% narrower than by G₀W₀ in our tests."], "structure": {"cell": {"a": 6.511, "b": 6.634, "c": 10.384, "alpha": 78.75, "beta": 86.43, "gamma": 76.54}, "sites": [["C", "2i", 0.0146, 0.3273, 0.1628], ["C", "2i", 0.0359, 0.1705, 0.7979], ["C", "2i", 0.0436, 0.2854, 0.3054], ["C", "2i", 0.0818, 0.739, 0.4655], ["C", "2i", 0.1302, 0.1996, 0.5702], ["C", "2i", 0.1382, 0.6947, 0.6051], ["C", "2i", 0.1775, 0.7669, 0.2361], ["C", "2i", 0.1901, 0.1527, 0.7006], ["C", "2i", 0.2371, 0.7222, 0.3661], ["C", "2i", 0.2435, 0.2298, 0.3522], ["H", "2i", 0.0819, 0.1399, 0.8997], ["H", "2i", 0.1505, 0.6127, 0.869], ["H", "2i", 0.3558, 0.1066, 0.7249], ["H", "2i", 0.3833, 0.2208, 0.2892], ["H", "2i", 0.401, 0.6689, 0.3947], ["O", "2i", 0.1596, 0.2989, 0.0833], ["O", "2i", 0.291, 0.1854, 0.4784], ["O", "2i", 0.3227, 0.647, 0.6408], ["I", "2i", 0.4069, 0.7392, 0.0869]], "relaxed_in": "r²SCAN+rVV10", "starting_structure": "a measured one from the Crystallography Open Database"}, "values": {"mean_charges_e": {"C": 0.28, "H": 0.12, "O": -1.19, "I": 0.2}, "charges_of_unlike_sites_e": {"C1": 1.02, "C2": 0.01, "C3": 0.0, "C4": -0.02, "C5": 0.43, "C6": 1.03, "C7": -0.25, "C8": 0.02, "C9": 0.01, "C10": 0.54, "H1": 0.12, "H2": 0.09, "H3": 0.09, "H4": 0.16, "H5": 0.13}, "mean_basin_volumes_Å3": {"C": 9.2, "H": 6.0, "O": 16.6, "I": 41.8}}, "ground_state": {"method": "r²SCAN+rVV10", "program": "our DFT code", "energy_above_hull_meV_per_atom": 308, "magnetic_order": "none"}, "run_times": {"this_property": ["Our DFT code, r²SCAN+rVV10 single point with Bader charges (38 atoms, 108 k-points): 20 s on 16 vCPUs (AMD EPYC)."]}}